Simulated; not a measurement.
{"formula": "NaLa2PaO6", "space_group": "R3", "property": "refractive index and optical absorption", "method": {"name": "r²SCAN by independent particles, moved to HSE06's gap, without excitons, local fields, phonons or spin–orbit coupling", "program": "dft", "known_error": "In our tests on 54 crystals with direct gaps over 1.2 eV, it missed the refractive index measured below the gap by 3% on average, while Abbe numbers were about a quarter too high, and absorption near the edge was often only half the measured."}, "notes": ["The onsets share the error of HSE06's gap. In our three tests on gaps that end in an empty f level, HSE06 without spin–orbit coupling lay 0 to 1.1 eV above the measured optical gap.", "Coordinates of k are in the reciprocal axes of the conventional cell.", "The remaining notes are on the crystal's structure and ground state.", "Few compounds of Pa have been made, so a missing competing phase is likelier than usual.", "Where empty 5f levels set the gap, that in r²SCAN can be far narrower than a hybrid functional's, and we haven't tested it against measurement.", "With spin–orbit coupling a gap in r²SCAN is usually too narrow, so it needn't be nearer the real one than the gap without."], "caution": "Some of these results are doubtful; see the notes after them.", "values": {"refractive_index_at_long_wavelengths": 1.91, "electronic_permittivity": 3.65, "refractive_index_at_589_nm": 1.94, "refractive_index_at_589_nm_by_polarisation": {"across c": 1.95, "along c": 1.92}, "birefringence_at_long_wavelengths": 0.03, "birefringence_at_589_nm": 0.031, "abbe_number": 41, "onset_of_direct_absorption_at_1_per_μm_eV": 5.42, "onset_above_band_gap_eV": 0.05, "onset_of_direct_absorption_at_10_per_μm_eV": 6.13, "direct_absorption_at_589_nm_per_μm": 0, "efficiency_of_an_ideal_solar_cell_0.5_μm_thick_by_direct_absorption_percent": 0.0}, "structure": {"cell": {"a": 6.102, "c": 15.264}, "sites": [["Na", "3a", 0, 0, 0], ["La", "3a", 0, 0, 0.2236], ["La", "3a", 0, 0, 0.7285], ["Pa", "3a", 0, 0, 0.5074], ["O", "9b", 0.0085, 0.3776, 0.7783], ["O", "9b", 0.0626, 0.6638, 0.2682]], "relaxed_in": "r²SCAN", "starting_structure": "a calculated one from the Alexandria database"}, "ground_state": {"method": "r²SCAN", "program": "dft", "energy_above_hull_meV_per_atom": 93, "magnetic_order": "none"}, "notes_on_the_results": {"notes": ["Every transition is moved up by 1.52 eV, which makes the least direct gap 5.42 eV, as in HSE06. The band gap in HSE06 is 5.38 eV, and without phonons nothing is absorbed between the two.", "The transition across r²SCAN's least direct gap, at a point near k = (0.43, 0, 0.14), is weak: its Kane energy 2|p|²/m is 0.02 eV, as a mean over polarisations (0.02 across c and 0.01 along c). No transition at that point up to 3.0 eV higher has a mean Kane energy of 1 eV.", "Up to 12 eV, the mean ε₂, smoothed by 0.1 eV, has peaks of 5.0 at 8.5 eV and 5.3 at 10.8 eV.", "If p, d or f levels of Pa form a band edge, spin–orbit coupling mixes them, which can brighten a weak or forbidden transition, though not one that parity forbids. r²SCAN misplaces the f levels of La and Pa, so the transitions from or to them are unreliable.", "Spin–orbit coupling, which is left out, narrows the least direct gap by 0.23 eV, and may move the onsets by as much."]}, "run_times": {"this_property": ["HSE06 single point with band energies (10 atoms, 3×3×3 k-mesh, bands at 6 k-points): 47 s on 16 vCPUs (Intel Xeon).", "r²SCAN single point with independent-particle optics (10 atoms, 5×5×5 k-mesh, 110 bands, k·p interpolation between the k-points): 70 s on 4 vCPUs (Intel Xeon).", "r²SCAN single point with independent-particle optics (10 atoms, 5×5×5 k-mesh, 1 k-point for the optics, 56 empty bands): 39 s on 4 vCPUs (Intel Xeon).", "Together these used 20 vCPU-minutes."]}}